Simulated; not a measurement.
{"material": "amorphous SiO₂/largely crystalline HfO₂ with an oxide layer of 50% Ca and 50% Mg", "family": "dipole layers between amorphous silica and largely crystalline hafnia", "design": {"dopant": "Mg", "codopant": "Ca", "share": 50}, "added_cations_1e14_per_cm2": {"Ca": 3.63, "Mg": 3.63}, "method": "Learned potentials made this structure. NEP89 quenched the two films, and PET-MAD relaxed them, and then, with every mass set to 25 u, melted the middle of the stack at 5000 K, held it at 3200 K for 4.5 ps, cooled it to 1400 K in 9 ps and then to 100 K, and relaxed it. r²SCAN at 500 eV (PAW, Γ point, dipole correction) then relaxed it for up to 12 steps, towards 0.12 eV/Å. Atoms tagged 0 stayed where the potentials put them, and those tagged 2 moved as one body. The undoped stacks' and crystalline oxides' values were calculated beforehand in the DFT code, with the same PAW files. A threshold shift is the vacuum step of a blank, which is the same stack with a layer of HfO₂, less this stack's.", "check_against_measurements": "This method missed its check: for six elements, differences between mean shifts were 0.32 V off, where 0.25 was allowed and predicting no change gives 0.44. That supports a large change's direction, and not its size. The other quantities are unchecked. No measured shift was compared for Ca.", "limits": "There is no silicon channel, gate metal or fixed charge, and the layer was put at the interface by hand. The potentials have no explicit long-range electrostatics. PET-MAD's energies favour large dipoles more than r²SCAN's do, so it probably exaggerates differences between layers. The slab's free faces can set its gap. The melt's height is fixed by an assumed volume for each oxide, which the added thickness mostly repeats.", "note": "This is one small glass. Its step scatters from glass to glass by 0.6 to 1.2 V, depending on the layer, so only the mean of many is a prediction. A state's shares are as the DFT code divides it among the atoms, and another division would give other shares.", "zero_of_the_shifts": "The blank only adds HfO₂ to HfO₂, which should shift nothing, yet its vacuum step lies 0.26 ± 0.05 V from that of the stack with no layer, for an unknown cause. So the zero of these shifts is unsure by about that much, and those from the blank were mostly more negative than the measured ones.", "threshold_shift_of_all_cells_V": {"mean": -0.598, "standard_error": 0.076, "cells": 128, "mean_from_the_stack_with_no_layer": -0.333}, "r2SCAN": {"vacuum_step_hafnia_less_silica_eV": -0.846, "slab_gap_eV": 4.345, "highest_filled_state_shares": {"O": 0.96, "Si": 0.0, "Hf": 0.04, "Ca": 0.0, "Mg": 0.0}, "lowest_empty_state_shares": {"O": 0.47, "Si": 0.02, "Hf": 0.49, "Ca": 0.01, "Mg": 0.02}, "threshold_shift_V": -0.256, "largest_force_left_eV_per_angstrom": 0.432, "dopants": {"Ca": {"effective_coordination_number": 4.49, "oxygen_bond_angstrom": 2.326, "share_of_its_oxygens_on_Si": 0.83, "share_of_its_oxygens_on_Hf": 0.39}, "Mg": {"effective_coordination_number": 4.55, "oxygen_bond_angstrom": 2.038, "share_of_its_oxygens_on_Si": 0.37, "share_of_its_oxygens_on_Hf": 0.74}}, "Si_O_Si_bridges": 39, "oxygens_on_one_Si": 18, "O_O_bonds": 0}, "structure_from_the_learned_potentials": {"cell_angstrom": [10.5, 10.5, 28.0], "elements": "O Si O Si O O Si Si O Si O Si O O O O Si O O O O Si Si O O O Si O O O O O Si O O O O Si O O O O Si O O Si Si Si O O O Si O O Si O O O O O O Si Si O O O O O Si Si Si Si O O O O O Hf O Hf O Hf O O O O Hf O O O Hf O O O Hf Hf O O O O O Hf O O O Hf O O O O O Hf Hf Hf Hf Hf Hf O O Hf O O O O Hf Hf O Hf O O Hf O Hf O O O O Hf Hf Hf O O O O O Ca O Ca O O O O O Mg Ca Ca O Mg Mg Mg", "tags": "1100011110000011101010000110011010101000100101000000110010011111111111001212111211112212122112111112212212221221121221222122121222221111221212111111111111111111", "positions_angstrom": [[3.779, 7.773, 16.964], [7.54, 3.628, 10.873], [5.775, 4.204, 5.444], [0.482, 7.724, 6.088], [7.397, 4.171, 7.454], [2.739, 5.75, 11.834], [5.631, 9.907, 10.995], [3.115, 6.804, 15.865], [9.02, 3.232, 11.381], [7.151, 4.893, 6.008], [1.87, 5.605, 8.323], [2.647, 4.184, 8.334], [4.549, 8.046, 6.346], [10.038, 4.964, 7.319], [6.981, 2.7, 9.581], [7.342, 5.16, 10.294], [6.389, 6.423, 9.75], [0.224, 9.252, 5.543], [7.533, 7.64, 9.668], [6.677, 8.81, 7.459], [6.479, 3.35, 12.07], [1.114, 0.074, 5.996], [10.056, 5.0, 5.688], [2.691, 8.866, 8.249], [0.391, 0.531, 7.364], [1.074, 3.67, 11.687], [6.011, 9.036, 13.697], [0.072, 7.45, 7.663], [1.223, 1.496, 5.215], [10.291, 5.986, 9.84], [3.8, 3.429, 12.21], [8.544, 4.627, 5.184], [3.009, 10.048, 9.384], [0.797, 4.043, 5.208], [2.925, 3.826, 9.886], [3.434, 2.932, 5.499], [4.18, 9.26, 10.395], [5.918, 7.465, 6.977], [4.088, 4.281, 7.598], [10.306, 6.548, 5.206], [9.856, 9.27, 11.207], [8.363, 1.619, 7.549], [0.286, 5.98, 8.344], [0.705, 6.033, 13.463], [2.669, 10.062, 6.049], [10.358, 2.742, 12.222], [9.507, 0.617, 8.172], [7.537, 9.067, 8.804], [5.611, 6.534, 8.269], [2.092, 7.518, 6.036], [8.942, 9.605, 8.276], [4.738, 3.371, 6.402], [6.682, 10.109, 9.758], [9.928, 1.023, 9.67], [7.131, 2.637, 7.939], [1.788, 3.089, 7.461], [1.692, 7.52, 15.47], [5.706, 2.26, 7.172], [6.842, 6.506, 6.04], [2.319, 8.097, 12.513], [5.232, 6.483, 10.863], [0.149, 0.064, 10.806], [7.715, 7.683, 15.667], [6.223, 8.848, 12.051], [5.258, 0.775, 11.79], [3.447, 5.386, 16.694], [6.68, 10.491, 14.074], [3.674, 0.905, 8.982], [2.578, 4.138, 11.481], [2.161, 6.663, 13.198], [1.808, 2.898, 5.824], [3.081, 8.616, 6.684], [7.085, 0.879, 17.51], [1.935, 8.99, 22.812], [7.381, 2.222, 14.898], [5.435, 8.988, 22.808], [1.944, 6.068, 19.06], [10.495, 6.87, 18.637], [4.016, 2.366, 17.449], [3.686, 2.59, 22.374], [9.743, 0.331, 16.469], [7.291, 2.233, 18.814], [7.145, 3.954, 17.711], [7.314, 6.294, 16.463], [3.688, 4.06, 20.984], [7.188, 4.059, 20.992], [3.719, 3.35, 15.881], [1.944, 6.547, 22.757], [8.512, 7.692, 18.581], [0.185, 4.063, 20.996], [7.185, 2.586, 22.379], [9.089, 5.275, 19.168], [0.874, 2.196, 17.523], [8.935, 6.546, 22.764], [3.912, 6.554, 18.603], [7.204, 6.104, 18.566], [1.904, 0.188, 19.176], [7.245, 9.02, 16.481], [9.464, 3.409, 16.163], [1.939, 3.738, 22.804], [7.19, 1.333, 20.793], [0.363, 9.023, 15.933], [3.694, 6.588, 20.798], [0.178, 1.337, 20.798], [6.868, 7.735, 14.253], [5.438, 5.177, 21.28], [0.183, 9.308, 20.999], [7.188, 6.586, 20.802], [5.46, 10.482, 19.217], [3.684, 9.308, 20.992], [8.934, 3.737, 22.812], [7.482, 4.081, 15.685], [5.85, 1.917, 13.634], [3.687, 7.839, 22.385], [0.41, 1.901, 15.604], [0.185, 7.841, 22.392], [8.936, 5.178, 21.288], [8.806, 10.288, 19.229], [5.437, 1.294, 22.744], [7.186, 7.838, 22.388], [3.684, 1.333, 20.793], [9.29, 7.963, 15.315], [7.188, 9.305, 20.994], [5.437, 6.544, 22.758], [0.059, 0.704, 18.613], [0.184, 2.59, 22.382], [5.834, 7.685, 18.666], [5.436, 10.422, 21.275], [0.188, 6.589, 20.807], [8.934, 8.989, 22.816], [1.934, 10.425, 21.281], [5.433, 3.736, 22.805], [10.462, 4.945, 15.066], [0.473, 8.701, 17.847], [10.244, 2.937, 13.813], [8.605, 5.179, 14.437], [1.934, 1.298, 22.749], [8.934, 10.426, 21.282], [7.057, 9.368, 18.496], [1.939, 5.179, 21.282], [4.135, 1.743, 14.533], [8.932, 1.295, 22.755], [9.188, 2.364, 18.894], [5.347, 5.253, 19.155], [1.73, 3.54, 15.346], [5.19, 5.234, 12.933], [1.706, 10.194, 10.353], [4.7, 2.355, 10.25], [0.289, 1.179, 12.019], [4.486, 8.986, 14.064], [3.405, 6.266, 14.268], [0.049, 5.677, 16.974], [1.304, 0.124, 14.997], [10.092, 3.855, 18.016], [2.917, 10.313, 13.467], [9.536, 7.153, 11.436], [5.523, 4.004, 14.856], [3.564, 7.49, 11.05], [3.705, 0.971, 18.784], [7.736, 0.41, 15.77]]}, "structure_after_r2SCAN": {"cell_angstrom": [10.5, 10.5, 28.0], "elements": "O Si O Si O O Si Si O Si O Si O O O O Si O O O O Si Si O O O Si O O O O O Si O O O O Si O O O O Si O O Si Si Si O O O Si O O Si O O O O O O Si Si O O O O O Si Si Si Si O O O O O Hf O Hf O Hf O O O O Hf O O O Hf O O O Hf Hf O O O O O Hf O O O Hf O O O O O Hf Hf Hf Hf Hf Hf O O Hf O O O O Hf Hf O Hf O O Hf O Hf O O O O Hf Hf Hf O O O O O Ca O Ca O O O O O Mg Ca Ca O Mg Mg Mg", "tags": "1100011110000011101010000110011010101000100101000000110010011111111111001212111211112212122112111112212212221221121221222122121222221111221212111111111111111111", "positions_angstrom": [[3.109, 7.583, 16.816], [7.452, 3.646, 10.851], [5.775, 4.204, 5.444], [0.482, 7.724, 6.088], [7.397, 4.171, 7.454], [2.596, 5.667, 11.83], [5.612, 9.944, 10.841], [2.63, 6.558, 15.698], [8.955, 3.194, 11.247], [7.151, 4.893, 6.008], [1.87, 5.605, 8.323], [2.647, 4.184, 8.334], [4.549, 8.046, 6.346], [10.038, 4.964, 7.319], [6.943, 2.695, 9.556], [7.257, 5.169, 10.27], [6.329, 6.463, 9.779], [0.224, 9.252, 5.543], [7.488, 7.666, 9.675], [6.677, 8.81, 7.459], [6.368, 3.362, 12.01], [1.114, 0.074, 5.996], [10.056, 5.0, 5.688], [2.691, 8.866, 8.249], [0.391, 0.531, 7.364], [1.042, 3.506, 11.642], [5.641, 8.856, 13.352], [0.072, 7.45, 7.663], [1.223, 1.496, 5.215], [10.258, 5.944, 9.82], [3.755, 3.324, 12.171], [8.544, 4.627, 5.184], [2.988, 10.022, 9.377], [0.797, 4.043, 5.208], [2.897, 3.803, 9.873], [3.434, 2.932, 5.499], [4.18, 9.242, 10.314], [5.918, 7.465, 6.977], [4.088, 4.281, 7.598], [10.306, 6.548, 5.206], [9.738, 9.285, 11.102], [8.363, 1.619, 7.549], [0.286, 5.98, 8.344], [0.372, 5.681, 13.237], [2.669, 10.062, 6.049], [10.251, 2.661, 12.094], [9.507, 0.617, 8.172], [7.537, 9.067, 8.804], [5.611, 6.534, 8.269], [2.092, 7.518, 6.036], [8.942, 9.605, 8.276], [4.738, 3.371, 6.402], [6.672, 10.192, 9.635], [9.975, 1.049, 9.645], [7.131, 2.637, 7.939], [1.788, 3.089, 7.461], [1.214, 7.185, 15.102], [5.706, 2.26, 7.172], [6.842, 6.506, 6.04], [1.683, 7.906, 12.408], [5.173, 6.544, 10.902], [0.119, 0.025, 10.752], [7.233, 7.425, 15.395], [6.329, 8.934, 11.867], [5.184, 0.812, 11.592], [2.993, 5.152, 16.503], [5.954, 10.278, 14.054], [3.574, 0.909, 8.955], [2.522, 4.066, 11.465], [1.766, 6.499, 13.168], [1.808, 2.898, 5.824], [3.081, 8.616, 6.684], [6.547, 0.611, 17.283], [1.374, 8.651, 22.53], [6.975, 1.978, 14.625], [4.874, 8.649, 22.526], [1.383, 5.696, 18.815], [9.948, 6.569, 18.386], [3.556, 2.084, 17.247], [3.125, 2.251, 22.092], [9.258, 0.052, 16.195], [6.733, 1.976, 18.573], [6.625, 3.69, 17.456], [6.832, 6.04, 16.185], [3.127, 3.721, 20.701], [6.626, 3.72, 20.71], [3.289, 3.085, 15.691], [1.383, 6.208, 22.474], [7.976, 7.386, 18.342], [-0.376, 3.724, 20.713], [6.623, 2.247, 22.096], [8.549, 4.962, 18.888], [0.375, 1.916, 17.336], [8.373, 6.207, 22.481], [3.36, 6.261, 18.386], [6.658, 5.803, 18.289], [1.349, -0.156, 18.895], [6.797, 8.745, 16.237], [9.022, 3.136, 15.951], [1.378, 3.399, 22.522], [6.628, 0.994, 20.51], [-0.151, 8.778, 15.658], [3.132, 6.249, 20.516], [-0.384, 0.998, 20.515], [6.298, 7.488, 14.023], [4.877, 4.838, 20.998], [-0.378, 8.969, 20.716], [6.627, 6.247, 20.519], [4.891, 10.133, 18.936], [3.123, 8.969, 20.709], [8.372, 3.398, 22.53], [7.085, 3.794, 15.464], [5.359, 1.877, 13.426], [3.125, 7.5, 22.102], [-0.008, 1.657, 15.411], [-0.376, 7.502, 22.109], [8.374, 4.839, 21.006], [8.28, 9.965, 18.948], [4.875, 0.955, 22.462], [6.624, 7.499, 22.106], [3.123, 0.994, 20.51], [8.79, 7.724, 14.96], [6.626, 8.966, 20.712], [4.876, 6.205, 22.475], [-0.489, 0.41, 18.367], [-0.378, 2.251, 22.1], [5.296, 7.373, 18.349], [4.875, 10.083, 20.993], [-0.374, 6.25, 20.524], [8.372, 8.65, 22.534], [1.372, 10.086, 20.999], [4.872, 3.397, 22.522], [10.022, 4.7, 14.828], [-0.041, 8.365, 17.528], [9.926, 2.8, 13.657], [8.165, 4.944, 14.222], [1.372, 0.959, 22.466], [8.372, 10.086, 21.0], [6.521, 9.067, 18.237], [1.377, 4.84, 21.0], [3.625, 1.533, 14.307], [8.37, 0.956, 22.473], [8.628, 2.07, 18.642], [4.796, 4.943, 18.885], [1.321, 3.269, 15.226], [5.103, 5.264, 12.911], [1.708, 10.129, 10.419], [4.671, 2.389, 10.079], [0.241, 1.091, 12.005], [4.079, 8.616, 13.09], [3.12, 6.159, 14.158], [-0.445, 5.434, 16.724], [0.893, -0.146, 14.832], [9.61, 3.55, 17.818], [2.408, 10.178, 13.206], [9.749, 7.16, 11.466], [5.109, 3.745, 14.682], [3.532, 7.612, 11.4], [3.156, 0.64, 18.506], [7.217, 0.182, 15.549]]}, "run_times": ["melt and quench of 2 cells with the learned potential PET-MAD, 64 runs (160 atoms): 2,110 to 10,808 s each on 4 vCPUs (AMD EPYC, Intel Xeon).", "r²SCAN relaxation, 128 runs (160 atoms): 82 to 822 s each on 16 vCPUs (AMD EPYC, Intel Xeon).", "HSE06 single point, 4 runs (160 atoms): 378 to 899 s each on 16 vCPUs (AMD EPYC, Intel Xeon)."]}